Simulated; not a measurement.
{"material": "amorphous SiO₂/largely crystalline HfO₂ with an oxide layer of 75% Zr and 25% Al", "family": "dipole layers between amorphous silica and largely crystalline hafnia", "design": {"dopant": "Zr", "codopant": "Al", "share": 25}, "added_cations_1e14_per_cm2": {"Al": 1.81, "Zr": 5.44}, "method": "Learned potentials made this structure. NEP89 quenched the two films, and PET-MAD relaxed them, and then, with every mass set to 25 u, melted the middle of the stack at 5000 K, held it at 3200 K for 4.5 ps, cooled it to 1400 K in 9 ps and then to 100 K, and relaxed it. r²SCAN at 500 eV (PAW, Γ point, dipole correction) then relaxed it for up to 12 steps, towards 0.12 eV/Å. Atoms tagged 0 stayed where the potentials put them, and those tagged 2 moved as one body. The undoped stacks' and crystalline oxides' values were calculated beforehand in the DFT code, with the same PAW files. A threshold shift is the vacuum step of a blank, which is the same stack with a layer of HfO₂, less this stack's.", "check_against_measurements": "This method missed its check: for six elements, differences between mean shifts were 0.32 V off, where 0.25 was allowed and predicting no change gives 0.44. That supports a large change's direction, and not its size. The other quantities are unchecked. Measured with Al alone, in other stacks: +40 mV for each 10¹⁴/cm² (Suarez-Segovia et al., IEEE Electron Device Letters), and +0.12 V for 0.56 nm of its oxide (Zheng et al., IEEE Transactions on Electron Devices, 2022). No measured shift was compared for Zr.", "limits": "There is no silicon channel, gate metal or fixed charge, and the layer was put at the interface by hand. The potentials have no explicit long-range electrostatics. PET-MAD's energies favour large dipoles more than r²SCAN's do, so it probably exaggerates differences between layers. The slab's free faces can set its gap. The melt's height is fixed by an assumed volume for each oxide, which the added thickness mostly repeats.", "note": "This is one small glass. Its step scatters from glass to glass by 0.6 to 1.2 V, depending on the layer, so only the mean of many is a prediction. A state's shares are as the DFT code divides it among the atoms, and another division would give other shares.", "zero_of_the_shifts": "The blank only adds HfO₂ to HfO₂, which should shift nothing, yet its vacuum step lies 0.26 ± 0.05 V from that of the stack with no layer, for an unknown cause. So the zero of these shifts is unsure by about that much, and those from the blank were mostly more negative than the measured ones. This layer's mean shift is negative from the blank and positive from the stack with no layer, so the calculation doesn't show which way it moves a threshold.", "threshold_shift_of_all_cells_V": {"mean": -0.049, "standard_error": 0.066, "cells": 128, "mean_from_the_stack_with_no_layer": 0.216}, "r2SCAN": {"vacuum_step_hafnia_less_silica_eV": -1.926, "slab_gap_eV": 4.025, "highest_filled_state_shares": {"Si": 0.0, "O": 0.94, "Hf": 0.0, "Zr": 0.01, "Al": 0.04}, "lowest_empty_state_shares": {"Si": 0.02, "O": 0.34, "Hf": 0.05, "Zr": 0.6, "Al": 0.0}, "threshold_shift_V": 0.382, "largest_force_left_eV_per_angstrom": 0.107, "dopants": {"Al": {"effective_coordination_number": 3.9, "oxygen_bond_angstrom": 1.747, "share_of_its_oxygens_on_Si": 0.14, "share_of_its_oxygens_on_Hf": 0.29}, "Zr": {"effective_coordination_number": 4.5, "oxygen_bond_angstrom": 2.019, "share_of_its_oxygens_on_Si": 0.41, "share_of_its_oxygens_on_Hf": 0.36}}, "Si_O_Si_bridges": 43, "oxygens_on_one_Si": 10, "O_O_bonds": 0}, "structure_from_the_learned_potentials": {"cell_angstrom": [10.5, 10.5, 29.0], "elements": "Si O Si Si Si O O O O Si O O Si O O O O O Si O O Si O O Si Si O Si O Si O O O O Si O O Si O Si O O O Si Si O Si Si Si O Si O O O Si O O O O O O O O Si O O O O O Si O O Hf O Hf O O O O O O Hf O O O Hf Hf O Hf O O Hf Hf Hf O O Hf O Hf O O Hf Hf Hf O Hf O O O Hf O O Hf Hf Hf O O O O O O Hf O O Hf O O O O O O O O O O Hf O O Hf Hf O O O O Zr O O O Zr O O O O Zr O O O O O O O Al Al Zr Zr O Zr", "tags": "00001001110001000001110011011001110110111000011011000011100110111100100022121212221221212222211121112112212222112212212112211122222111111211111111111111111111111111111", "positions_angstrom": [[8.664, 9.329, 6.21], [10.185, 8.838, 6.149], [7.684, 6.596, 6.063], [7.259, 2.282, 8.489], [8.963, 8.409, 11.085], [2.057, 10.131, 6.131], [5.978, 1.662, 7.695], [2.659, 5.254, 10.779], [8.704, 7.486, 12.363], [2.754, 2.354, 9.111], [9.453, 3.037, 5.216], [3.985, 9.291, 7.606], [4.941, 5.082, 6.236], [10.436, 0.087, 9.453], [10.035, 4.465, 7.465], [1.264, 8.725, 8.195], [8.048, 9.364, 7.73], [1.68, 3.224, 8.262], [7.469, 8.053, 8.53], [4.619, 9.439, 10.246], [3.551, 7.27, 9.274], [3.518, 9.094, 11.416], [6.226, 5.941, 5.72], [8.746, 0.332, 5.6], [5.234, 4.368, 9.179], [3.8, 6.366, 10.601], [8.416, 2.32, 7.374], [9.268, 0.74, 10.416], [4.126, 3.189, 9.349], [5.539, 1.998, 6.149], [4.389, 0.881, 5.879], [0.676, 6.181, 12.28], [10.381, 8.131, 10.363], [7.97, 1.396, 9.681], [3.386, 0.126, 6.92], [2.134, 1.963, 10.571], [0.305, 4.927, 9.858], [2.026, 5.938, 6.084], [8.801, 10.006, 11.382], [7.784, 7.846, 13.637], [6.713, 3.68, 9.12], [6.88, 1.986, 5.227], [7.811, 8.13, 5.462], [4.512, 8.522, 8.908], [0.859, 4.606, 8.379], [10.054, 1.832, 11.307], [1.074, 2.12, 11.81], [1.22, 8.806, 6.573], [1.122, 5.088, 11.232], [5.138, 5.454, 10.4], [9.922, 4.499, 5.836], [8.8, 5.603, 5.441], [1.813, 5.718, 7.684], [5.887, 7.891, 8.389], [2.685, 7.81, 15.769], [1.025, 3.734, 12.181], [8.678, 8.779, 14.58], [4.932, 5.23, 7.84], [3.539, 5.602, 5.618], [2.073, 9.428, 10.719], [1.441, 1.265, 13.128], [0.9, 5.006, 5.32], [3.722, 7.488, 11.785], [0.842, 9.235, 9.661], [7.795, 7.999, 10.067], [1.724, 6.833, 14.982], [4.967, 3.49, 5.925], [1.839, 7.519, 5.831], [3.831, 9.924, 12.769], [8.409, 1.913, 5.802], [7.998, 6.759, 7.678], [3.024, 1.074, 8.164], [6.22, 5.286, 22.258], [7.332, 3.536, 21.967], [4.492, 0.086, 19.667], [10.053, 0.034, 21.77], [0.656, 3.617, 18.167], [7.662, 1.787, 23.781], [7.091, 3.56, 14.18], [4.853, 1.783, 23.733], [10.052, 3.529, 21.766], [3.556, 0.033, 23.357], [5.904, 8.715, 20.092], [2.084, 0.032, 21.965], [7.333, 0.038, 21.968], [1.849, 8.919, 18.335], [0.968, 1.783, 22.247], [8.719, 5.276, 19.944], [0.97, 8.783, 22.249], [2.411, 8.784, 23.779], [2.411, 1.786, 23.773], [8.808, 3.533, 23.355], [0.97, 5.282, 22.248], [9.771, 3.488, 19.658], [7.167, 6.494, 14.32], [8.625, 1.676, 19.783], [6.221, 8.787, 22.256], [4.17, 8.107, 15.126], [9.7, 7.083, 19.667], [5.842, 3.497, 18.163], [4.804, 0.036, 21.774], [4.572, 7.061, 19.719], [1.754, 5.327, 18.417], [8.807, 0.036, 23.356], [7.664, 5.284, 23.784], [1.904, 1.793, 18.363], [10.105, 1.784, 23.726], [4.854, 5.285, 23.732], [2.082, 7.033, 21.966], [6.217, 1.786, 22.257], [5.906, 0.073, 18.302], [5.912, 5.299, 20.103], [3.556, 7.032, 23.358], [3.554, 3.533, 23.357], [9.763, 0.009, 19.622], [10.051, 7.032, 21.766], [4.854, 8.783, 23.729], [3.369, 1.894, 19.815], [2.411, 5.283, 23.778], [8.374, 3.53, 18.181], [5.868, 1.842, 20.132], [8.81, 7.034, 23.357], [7.664, 8.79, 23.783], [0.66, 1.784, 20.077], [4.525, 3.568, 19.636], [2.101, 1.796, 16.286], [4.803, 7.034, 21.773], [10.106, 5.282, 23.723], [4.803, 3.534, 21.774], [2.083, 3.535, 21.961], [10.106, 8.779, 23.725], [8.606, 8.85, 19.884], [0.675, 8.835, 20.066], [5.703, 6.994, 18.033], [3.093, 0.061, 18.189], [7.097, 8.78, 18.367], [0.723, 5.279, 20.119], [7.332, 7.037, 21.973], [7.12, 1.834, 18.367], [7.26, 5.196, 18.463], [1.927, 9.266, 15.948], [8.237, 7.045, 18.213], [6.579, 8.844, 16.227], [0.613, 7.036, 18.196], [5.72, 6.735, 15.962], [7.111, 5.304, 16.451], [7.252, 1.688, 16.366], [4.694, 2.053, 15.036], [1.276, 0.575, 15.016], [9.928, 0.713, 15.317], [4.412, 5.308, 15.753], [2.077, 3.972, 14.734], [6.755, 0.506, 14.234], [5.236, 9.695, 14.173], [3.352, 8.649, 19.723], [8.421, 10.31, 17.819], [2.927, 7.304, 17.332], [3.141, 3.629, 17.894], [9.574, 5.028, 14.839], [0.599, 0.089, 18.1], [3.361, 5.434, 19.637], [6.435, 2.166, 14.867], [7.863, 4.895, 14.885], [0.799, 5.319, 14.101], [8.168, 10.367, 15.724], [6.379, 8.556, 13.17], [3.572, 3.467, 15.83]]}, "structure_after_r2SCAN": {"cell_angstrom": [10.5, 10.5, 29.0], "elements": "Si O Si Si Si O O O O Si O O Si O O O O O Si O O Si O O Si Si O Si O Si O O O O Si O O Si O Si O O O Si Si O Si Si Si O Si O O O Si O O O O O O O O Si O O O O O Si O O Hf O Hf O O O O O O Hf O O O Hf Hf O Hf O O Hf Hf Hf O O Hf O Hf O O Hf Hf Hf O Hf O O O Hf O O Hf Hf Hf O O O O O O Hf O O Hf O O O O O O O O O O Hf O O Hf Hf O O O O Zr O O O Zr O O O O Zr O O O O O O O Al Al Zr Zr O Zr", "tags": "00001001110001000001110011011001110110111000011011000011100110111100100022121212221221212222211121112112212222112212212112211122222111111211111111111111111111111111111", "positions_angstrom": [[8.664, 9.329, 6.21], [10.185, 8.838, 6.149], [7.684, 6.596, 6.063], [7.259, 2.282, 8.489], [8.939, 8.459, 11.101], [2.057, 10.131, 6.131], [5.978, 1.662, 7.695], [2.656, 5.324, 10.879], [8.655, 7.674, 12.474], [2.754, 2.356, 9.114], [9.453, 3.037, 5.216], [3.985, 9.291, 7.606], [4.941, 5.082, 6.236], [10.43, 0.102, 9.434], [10.035, 4.465, 7.465], [1.264, 8.725, 8.195], [8.048, 9.364, 7.73], [1.68, 3.224, 8.262], [7.469, 8.053, 8.53], [4.622, 9.474, 10.22], [3.55, 7.279, 9.296], [3.518, 9.152, 11.389], [6.226, 5.941, 5.72], [8.746, 0.332, 5.6], [5.229, 4.377, 9.186], [3.812, 6.399, 10.638], [8.416, 2.32, 7.374], [9.271, 0.768, 10.392], [4.117, 3.2, 9.359], [5.539, 1.998, 6.149], [4.389, 0.881, 5.879], [0.589, 6.258, 12.253], [10.362, 8.17, 10.393], [7.962, 1.406, 9.676], [3.386, 0.126, 6.92], [2.135, 1.974, 10.582], [0.333, 4.967, 9.855], [2.026, 5.938, 6.084], [8.774, 10.056, 11.359], [7.702, 8.146, 13.695], [6.706, 3.681, 9.116], [6.88, 1.986, 5.227], [7.811, 8.13, 5.462], [4.512, 8.522, 8.908], [0.859, 4.606, 8.379], [10.049, 1.864, 11.278], [1.055, 2.186, 11.799], [1.22, 8.806, 6.573], [1.105, 5.132, 11.257], [5.132, 5.463, 10.411], [9.922, 4.499, 5.836], [8.8, 5.603, 5.441], [1.813, 5.718, 7.684], [5.887, 7.891, 8.389], [2.481, 8.178, 15.876], [0.988, 3.779, 12.162], [8.542, 9.118, 14.648], [4.932, 5.23, 7.84], [3.539, 5.602, 5.618], [2.066, 9.445, 10.699], [1.384, 1.378, 13.166], [0.9, 5.006, 5.32], [3.762, 7.559, 11.797], [0.829, 9.247, 9.653], [7.804, 7.981, 10.074], [1.531, 7.196, 15.069], [4.967, 3.49, 5.925], [1.839, 7.519, 5.831], [3.773, 10.055, 12.705], [8.409, 1.913, 5.802], [7.998, 6.759, 7.678], [3.024, 1.074, 8.164], [5.857, 5.718, 22.31], [6.968, 3.968, 22.02], [4.193, 0.509, 19.712], [9.69, 0.465, 21.822], [0.35, 4.037, 18.22], [7.299, 2.219, 23.834], [6.942, 3.903, 14.26], [4.49, 2.215, 23.786], [9.689, 3.961, 21.818], [3.192, 0.465, 23.409], [5.577, 9.129, 20.134], [1.72, 0.464, 22.017], [6.97, 0.47, 22.02], [1.555, 9.334, 18.403], [0.605, 2.215, 22.299], [8.395, 5.699, 20.008], [0.607, 9.215, 22.302], [2.048, 9.216, 23.831], [2.047, 2.218, 23.825], [8.444, 3.965, 23.407], [0.607, 5.714, 22.3], [9.458, 3.902, 19.705], [7.049, 6.828, 14.409], [8.294, 2.073, 19.811], [5.858, 9.219, 22.308], [3.959, 8.485, 15.226], [9.39, 7.506, 19.716], [5.521, 3.909, 18.196], [4.441, 0.468, 21.826], [4.253, 7.487, 19.742], [1.447, 5.749, 18.479], [8.444, 0.467, 23.409], [7.301, 5.716, 23.836], [1.597, 2.213, 18.409], [9.742, 2.216, 23.778], [4.491, 5.717, 23.784], [1.719, 7.465, 22.018], [5.854, 2.218, 22.309], [5.629, 0.481, 18.353], [5.576, 5.728, 20.152], [3.193, 7.464, 23.41], [3.19, 3.965, 23.409], [9.446, 0.419, 19.658], [9.687, 7.464, 21.818], [4.491, 9.215, 23.781], [3.044, 2.325, 19.865], [2.048, 5.715, 23.83], [8.061, 3.951, 18.252], [5.534, 2.269, 20.175], [8.447, 7.466, 23.41], [7.301, 9.222, 23.835], [0.324, 2.209, 20.127], [4.197, 3.998, 19.68], [1.863, 2.198, 16.343], [4.44, 7.466, 21.825], [9.742, 5.713, 23.775], [4.44, 3.965, 21.826], [1.72, 3.967, 22.013], [9.743, 9.21, 23.778], [8.27, 9.265, 19.957], [0.341, 9.262, 20.117], [5.431, 7.399, 18.066], [2.806, 0.48, 18.25], [6.807, 9.188, 18.421], [0.388, 5.702, 20.168], [6.969, 7.469, 22.025], [6.804, 2.265, 18.402], [6.957, 5.623, 18.54], [1.697, 9.623, 16.061], [7.955, 7.46, 18.26], [6.361, 9.219, 16.237], [0.322, 7.465, 18.26], [5.554, 7.105, 15.986], [6.903, 5.665, 16.524], [7.031, 2.045, 16.422], [4.494, 2.48, 15.116], [1.079, 0.912, 15.096], [9.719, 1.083, 15.354], [4.207, 5.712, 15.818], [1.918, 4.342, 14.744], [6.546, 0.857, 14.282], [5.108, 9.961, 14.162], [3.032, 9.072, 19.797], [8.179, 10.649, 17.853], [2.671, 7.685, 17.451], [2.838, 4.074, 17.958], [9.422, 5.355, 14.949], [0.317, 0.512, 18.151], [3.032, 5.863, 19.715], [6.227, 2.52, 14.91], [7.707, 5.228, 14.985], [0.631, 5.679, 14.163], [7.97, 10.723, 15.768], [6.301, 8.842, 13.192], [3.373, 3.869, 15.911]]}, "run_times": ["melt and quench of 2 cells with the learned potential PET-MAD, 64 runs (167 atoms): 2,811 to 7,148 s each on 4 vCPUs (AMD EPYC, Intel Xeon).", "r²SCAN relaxation, 128 runs (167 atoms): 130 to 963 s each on 16 vCPUs (AMD EPYC, Intel Xeon).", "HSE06 single point, 4 runs (167 atoms): 444 to 1,041 s each on 16 vCPUs (AMD EPYC, Intel Xeon)."]}